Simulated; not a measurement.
{"film": "amorphous In–Ga–Zn oxide (In:Ga:Zn = 1:1:4)", "defect": "an oxygen vacancy", "method": "Plane-wave PAW DFT in VASP 6.6.1, with the potentials In_d, Ga_d_GW, Zn, O and H, at 450 eV, in a periodic amorphous cell of about 72 metal atoms, made self-consistent at the one k-point (¼, ¼, ¼). Each run begins with a rough one in PBEsol, which in a charged cell gives a BRMIX warning, as it starts from neutral atoms. Every run is a single point at a structure that r²SCAN relaxed in our DFT code, in a cell that a learned potential had quenched. A defect's structure is a minimum from a search about one site. It needn't be the lowest there, nor its charge the stable one. The cell has one defect for about 100 O, and a uniform background cancels any charge. Its O are matched to the perfect film's by the least movement, which also names any vacant site, and a distance from the defect is from the nearest of that site and its H. The O K edge is the absorption of X-rays by one O's 1s electron, in the dipole approximation, as the mean of three polarisations. The cell is made self-consistent, without spin, with a whole 1s electron or half of one taken from that O and from the cell, in the meta-GGA r²SCAN or LAK. With that density held, the empty levels are found at four special k-points. A line's energy is its level, plus the cost in total energy of the whole hole in the same functional, plus one constant for each method, which puts crystalline ZnO's highest peak at 537.6 eV, the median of seven published spectra, which span 1.1 eV. Lines are Gaussians, 1 eV wide at half height, and there are no vibrations or excitations of a second electron. Everything is for 528 to 548 eV. The edge is where the cross-section first reaches 0.25 Mb, the mean energy is weighted by it, and a peak is a maximum that stands out by 3% of the highest. An initial-state shift is the depth of r²SCAN's 1s level with no hole, less the mean in the perfect cell. For that, the levels of the half of the atoms that lie furthest from the defect are aligned with the perfect cell's. The O is the hydroxyl's, or at a vacancy the one within 4 Å whose level the vacancy changes most, up or down. It's compared with the O at the same site of the perfect film. A film's spectrum would be the mean over all its O. The initial-state shifts aren't corrected for the charged defect's periodic images or background. In, Ga and Zn count as bonded to O within 2.65, 2.35 and 2.5 Å, and to H within 2.45, 2.2 and 2.25, and H to O within 1.3.", "film's_making": "The film is modelled by 6 cubic, periodic and stoichiometric cells of 156 atoms, with no surface and no hydrogen of their own. A learned potential cooled each from a melt, at 10 K/ps from 1,900 to 700 K, at no pressure. 2 more of this film's cells were dropped for beginning to crystallise. r²SCAN relaxed the cells to zero pressure, though a cube keeps a shear stress of about 1 GPa, and aged them: it put a vacancy (neutral, and +2) or a proton at each O, or a hydride beside each metal atom, relaxed, undid that and relaxed again, and kept any form that was over 0.04 eV lower with no O–O or metal–metal bond. A wider search can still find lower ones. A sputtered or ALD film isn't made so, and its structure may differ.", "known_errors": "At three sites in r²SCAN with a whole hole, a 3×3×3 mesh in place of the four k-points changed the cross-section by 1% on average, and moved the edge and peaks by at most 0.1 eV, though a faint peak can come or go. No larger cell was tried, and no second code has repeated a spectrum.", "lab_check": "Six measured peaks of crystalline β-Ga₂O₃, In₂O₃ and Mg(OH)₂ were compared with our nearest ones. On the scale that we had fixed beforehand, from the highest peaks of ZnO and MgO, r²SCAN's with a whole hole were 1.0 eV off on average, or 30% of the peaks' spacing, which misses our bar of 15%. That matched different peaks of MgO, so after seeing the spectra we set the scale here on ZnO alone. On it the miss is 0.5 eV (15%) with a whole hole in either functional, which is no fresh test. Half a hole does as well on the oxides, but gives no separate first peak in the hydroxide. The heights weren't checked, and we found no measured spectrum of a film like these or of a defect.", "series": "O K edges: oxygen vacancies in amorphous In–Ga–Zn oxide (In:Ga:Zn = 1:1:4)", "cell": {"name": "cell 6, site 118", "atoms_with_no_defect": "In12 Ga12 Zn48 O84", "side_Å": 12.51, "film's_density_g/cm³": 5.7}, "charge": "+2", "metals_about_the_vacant_site_in_the_perfect_film": "In2Zn2", "atoms_within_4_Å_of_the_defect_or_described_below,_by_their_numbers_in_this_cell,_xyz_in_Å": "the vacant site: 0.00 0.00 0.00; O 144: -1.13 -0.70 0.89; Zn 46: -0.34 0.56 2.09; Zn 53: -2.16 0.05 -0.54; O 143: 1.88 -0.44 -1.65; Ga 14: -0.70 -2.48 0.84; In 10: 1.62 1.82 -1.45; In 2: 1.94 -2.10 -0.33; O 84: -0.12 -2.90 -0.93; O 128: -1.92 -0.88 -2.27; O 110: 2.73 1.51 0.32; O 115: 1.00 -2.58 1.51; O 81: -1.49 2.06 1.87; O 138: -2.44 1.76 -1.32; O 107: -0.12 3.13 -1.05; Zn 34: -1.57 2.93 0.19; Zn 62: 2.82 0.25 1.83; O 89: 1.22 0.89 3.10; O 86: 0.53 1.46 -3.22; Ga 18: -0.79 -2.26 -2.68; O 88: 3.57 -1.11 0.50; Zn 55: 1.37 -0.28 -3.61; Zn 51: 3.83 0.02 -1.10", "about_this_form": ["A wider search in r²SCAN has since found a lower form at this site and charge."], "O": "atom 84", "is": "the most changed O within 4 Å", "neighbours_(and_how_many_O_each_metal_has)": "Ga at 1.91 Å (4 O), Ga at 1.98 Å (4 O), Zn at 2.03 Å (4 O), In at 2.29 Å (5 O)", "from_the_defect_Å": 3.05, "in_the_perfect_film": "Ga at 1.88 Å (4 O), Zn at 1.95 Å (4 O), In at 2.16 Å (6 O)", "moved_from_there_Å": 0.16, "initial-state_shift_in_r²SCAN_eV": 0.84, "of_which_the_change_from_the_perfect_film_eV": 0.96, "absorption_in_the_perfect_film": {"cross-section_in_Mb_at_every_0.5_eV_from_528_eV": {"r²SCAN, whole hole": "0.00 0.00 0.00 0.00 0.00 0.02 0.06 0.15 0.32 0.56 0.91 1.10 0.99 0.87 0.87 0.83 0.73 0.62 0.60 0.66 0.70 0.69 0.63 0.58 0.55 0.52 0.48 0.44 0.43 0.43 0.40 0.38 0.37 0.35 0.33 0.34 0.35 0.37 0.36 0.35 0.39", "r²SCAN, half a hole": "0.00 0.00 0.00 0.00 0.01 0.04 0.10 0.20 0.33 0.55 0.85 1.00 0.95 0.97 1.02 0.96 0.84 0.75 0.77 0.84 0.88 0.87 0.80 0.75 0.72 0.65 0.59 0.55 0.55 0.53 0.50 0.48 0.43 0.40 0.40 0.40 0.42 0.41 0.39 0.42 0.45", "LAK, whole hole": "0.00 0.00 0.00 0.00 0.00 0.02 0.07 0.16 0.32 0.56 0.89 1.06 0.98 0.89 0.86 0.79 0.67 0.58 0.58 0.65 0.69 0.67 0.61 0.56 0.53 0.50 0.46 0.43 0.42 0.42 0.40 0.39 0.37 0.34 0.33 0.33 0.34 0.37 0.35 0.34 0.39"}, "peaks_in_eV_(and_Mb)": {"r²SCAN, whole hole": "533.5 (1.10), 538.1 (0.71)", "r²SCAN, half a hole": "533.5 (1.00), 534.9 (1.02), 538.1 (0.88)", "LAK, whole hole": "533.5 (1.06), 538.1 (0.69)"}, "edge_eV": {"r²SCAN, whole hole": 531.82, "r²SCAN, half a hole": 531.7, "LAK, whole hole": 531.82}, "mean_energy_eV": {"r²SCAN, whole hole": 538.42, "r²SCAN, half a hole": 538.64, "LAK, whole hole": 538.42}}, "absorption_with_the_defect": {"cross-section_in_Mb_at_every_0.5_eV_from_528_eV": {"r²SCAN, whole hole": "0.00 0.00 0.00 0.00 0.00 0.00 0.01 0.03 0.09 0.25 0.54 0.84 1.03 1.09 1.10 1.02 0.95 0.86 0.75 0.64 0.60 0.67 0.74 0.73 0.69 0.70 0.72 0.63 0.50 0.41 0.36 0.34 0.30 0.27 0.26 0.27 0.28 0.32 0.36 0.38 0.38", "r²SCAN, half a hole": "0.00 0.00 0.00 0.00 0.00 0.00 0.02 0.06 0.16 0.31 0.51 0.73 0.88 0.97 1.04 1.13 1.15 1.03 0.87 0.76 0.78 0.87 0.90 0.88 0.87 0.94 0.95 0.83 0.65 0.54 0.48 0.42 0.37 0.33 0.32 0.33 0.36 0.39 0.41 0.42 0.42", "LAK, whole hole": "0.00 0.00 0.00 0.00 0.00 0.00 0.01 0.04 0.11 0.29 0.59 0.84 0.99 1.06 1.06 0.96 0.91 0.82 0.72 0.61 0.56 0.63 0.70 0.69 0.67 0.68 0.69 0.62 0.50 0.40 0.36 0.33 0.30 0.27 0.26 0.27 0.29 0.33 0.36 0.37 0.37"}, "peaks_in_eV_(and_Mb)": {"r²SCAN, whole hole": "534.8 (1.11), 539.2 (0.74), 540.8 (0.72)", "r²SCAN, half a hole": "535.8 (1.16), 539.0 (0.90), 540.8 (0.97)", "LAK, whole hole": "534.7 (1.08), 539.2 (0.70)"}, "edge_eV": {"r²SCAN, whole hole": 532.49, "r²SCAN, half a hole": 532.32, "LAK, whole hole": 532.41}, "mean_energy_eV": {"r²SCAN, whole hole": 538.62, "r²SCAN, half a hole": 538.94, "LAK, whole hole": 538.61}}, "change_from_the_perfect_film_eV": {"edge": {"r²SCAN, whole hole": 0.67, "r²SCAN, half a hole": 0.63, "LAK, whole hole": 0.59}, "mean energy": {"r²SCAN, whole hole": 0.2, "r²SCAN, half a hole": 0.3, "LAK, whole hole": 0.19}}, "run_times": ["r²SCAN ground state, with core levels and field gradients, in VASP, 2 runs (155 to 156 atoms): 615 to 728 s each on 16 vCPUs (AMD EPYC, Intel Xeon).", "r²SCAN single point with a core hole, and its absorption at that density, in VASP, 2 runs (155 to 156 atoms): 1,823 to 1,916 s each on 16 vCPUs (AMD EPYC).", "r²SCAN single point with half a core hole, and its absorption at that density, in VASP, 2 runs (155 to 156 atoms): 1,550 to 1,920 s each on 16 vCPUs (AMD EPYC, Intel Xeon).", "LAK single point with a core hole, and its absorption at that density, in VASP, 2 runs (155 to 156 atoms): 1,550 to 1,919 s each on 16 vCPUs (AMD EPYC, Intel Xeon).", "LAK ground state, with core levels and field gradients, in VASP, 2 runs (155 to 156 atoms): 534 to 831 s each on 16 vCPUs (AMD EPYC, Intel Xeon)."]}